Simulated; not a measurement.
{"formula": "Y2UPuP4", "space_group": "P2/m", "property": "magnetic ground state among collinear orders", "method": {"name": "r²SCAN", "program": "dft", "known_error": "On compounds of Ce, Yb and the actinides in our tests, it told rightly whether a magnet has a net moment or is an antiferromagnet in 29 of 41, and gave moments to 30 of 43 that have no magnetic order."}, "notes": ["The moments are spins alone, and a site's is that within a sphere whose radius is about 0.4 of its atom's shortest bond.", "A label such as P1 counts that element's sites, in the structure's order.", "The values with spin–orbit coupling rest on a further run, with no atom moved and the spins started along c. All the others leave it out. A small change in an actinide's spin doesn't show that the coupling matters little.", "A partly filled 5f shell has several states in r²SCAN, and a calculation can end in one that is up to 0.1 eV per atom above the lowest, with another gap and another ranking of the magnetic orders. In our tests, r²SCAN's volumes for metals with moments on uranium, plutonium or americium ran from 6% too small to 15% too large.", "The moments on uranium and plutonium are the spins alone, without the orbital moment, which opposes the spin and is usually as large or larger. The real moments on uranium and plutonium, and their order, may be quite different, and in many such metals they vanish. With five 5f electrons plutonium's real moment is about 1 μB at most, and with six it is zero, so a larger spin here doesn't mean a larger real moment.", "r²SCAN can give a metal moments that are too large, or that the real one lacks, and can choose the wrong order."], "caution": "Some of these results are doubtful; see the notes after them.", "values": {"magnetic_order": "antiferromagnetic", "kind_of_order_is_decided_in_this_method": true, "net_moment_μB_per_formula_unit": 0.0, "site_moments_μB": {"U": [2.15, -2.15], "Pu": [4.7, -4.7], "P1": [0.07, -0.07], "P2": [0.07, -0.07]}, "with_spin_orbit": {"sizes_of_spin_moments_μB": {"U": 1.99, "Pu": 4.46}}, "without_it_on_the_same_k_points": {"sizes_of_spin_moments_μB": {"U": 2.15, "Pu": 4.7}}, "list_of_orders": [{"order": "the ground state's order (spins opposed in none of the U–U pairs at 4.02 Å, none of the Pu–Pu pairs at 4.02 Å, none of the Pu–U pairs at 4.04 Å, all of the U–U pairs at 6.98 Å, all of the Pu–Pu pairs at 6.98 Å, none of the U–U pairs at 7.01 Å and none of the Pu–Pu pairs at 7.01 Å)", "energy_meV_per_magnetic_atom": -64}, {"order": "spins opposed in none of the U–U pairs at 4.02 Å, all of the Pu–Pu pairs at 4.02 Å, half of the Pu–U pairs at 4.04 Å, all of the U–U pairs at 6.98 Å, none of the Pu–Pu pairs at 6.98 Å, none of the U–U pairs at 7.01 Å and all of the Pu–Pu pairs at 7.01 Å", "energy_meV_per_magnetic_atom": -36}, {"order": "spins opposed in none of the U–U pairs at 4.02 Å, none of the Pu–Pu pairs at 4.02 Å, half of the Pu–U pairs at 4.04 Å, all of the U–U pairs at 6.98 Å, all of the Pu–Pu pairs at 6.98 Å, all of the U–U pairs at 7.01 Å and all of the Pu–Pu pairs at 7.01 Å", "energy_meV_per_magnetic_atom": -32}, {"order": "Pu opposed to U (spins opposed in none of the U–U pairs at 4.02 Å, none of the Pu–Pu pairs at 4.02 Å, all of the Pu–U pairs at 4.04 Å, none of the U–U pairs at 6.98 Å, none of the Pu–Pu pairs at 6.98 Å, none of the U–U pairs at 7.01 Å and none of the Pu–Pu pairs at 7.01 Å) with another filling of the orbitals", "energy_meV_per_magnetic_atom": -27}, {"order": "spins opposed in all of the U–U pairs at 4.02 Å, all of the Pu–Pu pairs at 4.02 Å, half of the Pu–U pairs at 4.04 Å, all of the U–U pairs at 6.98 Å, all of the Pu–Pu pairs at 6.98 Å, all of the U–U pairs at 7.01 Å and all of the Pu–Pu pairs at 7.01 Å", "energy_meV_per_magnetic_atom": -24}, {"order": "Pu opposed to U (spins opposed in none of the U–U pairs at 4.02 Å, none of the Pu–Pu pairs at 4.02 Å, all of the Pu–U pairs at 4.04 Å, none of the U–U pairs at 6.98 Å, none of the Pu–Pu pairs at 6.98 Å, none of the U–U pairs at 7.01 Å and none of the Pu–Pu pairs at 7.01 Å)", "energy_meV_per_magnetic_atom": 0}]}, "structure": {"cell": {"a": 7.005, "b": 4.02, "c": 6.981, "beta": 109.14}, "sites": [["Y", "1a", 0, 0, 0], ["Y", "1e", 0.5, 0.5, 0], ["U", "1f", 0, 0.5, 0.5], ["Pu", "1g", 0.5, 0, 0.5], ["P", "2m", 0.249, 0, 0.7513], ["P", "2n", 0.2465, 0.5, 0.2509]], "relaxed_in": "r²SCAN", "starting_structure": "a calculated one from the Alexandria database"}, "ground_state": {"method": "r²SCAN", "program": "dft", "energy_above_hull_meV_per_atom": 1}, "notes_on_the_results": {"notes": ["By their coarse meshes of k-points, the list's energies can be several meV off.", "Spins are parallel out to 4.04 Å, and opposed in all of the Pu–Pu pairs at 6.98 Å and in all of the U–U pairs at 6.98 Å. The spins form alternating (001) layers, 6.6 Å apart.", "This is the lowest state found from 13 collinear starts. The list's distances and energies, per U or Pu atom, are from rougher runs with fewer k-points, on the structure relaxed from parallel spins. With the full k-points, this state lies 76 meV per U or Pu atom below the state that parallel spins led to. Some spins of a parallel start turned over by themselves, so there is no relaxed parallel state to compare with. Relaxing the crystal in its magnetic order failed or led to another order, so its structure is not its own minimum. The list leaves out further states, from −25 up.", "DFT can miss strong correlation in the 5f bands of uranium and plutonium, so the real states at the Fermi level may be quite different."]}}